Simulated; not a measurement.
{"formula": "V3AuC", "space_group": "Pm-3m", "property": "magnetic moments under pressure", "method": {"name": "r²SCAN, from cells of slightly less and more volume with the shape and atoms relaxed, at 0 K", "program": "dft", "known_error": "In our tests of r²SCAN on three strongly magnetic metals, the net moment's fall with pressure was within 12% of the measured one in two of them, but three times too small in YFe₂, and in 29 crystals whose d ln m/d ln V was 1 or more, another meta-GGA found no magnetic order in half, and typically differed by a factor of two in the rest."}, "notes": ["The values leave out spin–orbit coupling.", "The remaining notes are on the crystal's structure and ground state.", "r²SCAN can give a metal moments that are too large, or that the real one lacks, and can choose the wrong order."], "caution": "The crystal's structure or ground state is in some doubt; see the notes after the results.", "values": {"log_moment_slope_with_log_volume": 2.56, "hydrostatic_bulk_modulus_GPa": 192}, "structure": {"cell": {"a": 4.013}, "sites": [["V", "3c", 0, 0.5, 0.5], ["Au", "1a", 0, 0, 0], ["C", "1b", 0.5, 0.5, 0.5]], "relaxed_in": "r²SCAN", "starting_structure": "a calculated one from the Alexandria database"}, "ground_state": {"method": "r²SCAN", "program": "dft", "energy_above_hull_meV_per_atom": 23, "magnetic_order": "antiferromagnetic"}, "notes_on_the_results": {"notes": ["With 2% less and more volume (steps of 0.02 in ln V), and the shape and atoms relaxed, in the same magnetic order, the pressure changes by +4.04 and −3.66 GPa, which is a bulk modulus of 192 GPa.", "The integral of the spin density's size, which is 0.73 μB per atom, changes by −4.98% when squeezed and by +5.25% when stretched, so d ln m/d ln V is 2.56.", "The remaining notes are on the crystal's structure and ground state.", "In its magnetic order, a distortion shifts atoms by up to 0.01 Å, which is averaged out in the structure that is given."]}, "run_times": {"this_property": ["r²SCAN relaxation in a fixed cell, 5 runs (10 atoms, 648 k-points, spin-polarised): from 28 s (1 step) to 50 s (3 steps) on 16 vCPUs (Intel Xeon), summing to 3.4 min."]}}